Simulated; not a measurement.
{"step": "Ru(CH2CHCHCH2)(PhEt)* → Ru(cyclo[C(CHCH3)CHCHCHCHCH])(CH2CHCHCH2)* + H*", "covered_by": "CO*, 12 in the cell, or 7.5 a nm²", "abbreviations": {"PhEt": "ethylbenzene, C8H10"}, "face": "Ru(0001)", "about": "Part of a network of reactions for the thermal atomic layer deposition of Ru on itself. The slab was cut from the crystal at rev-vdW-DF2's lattice (a = 2.711, c = 4.276 Å), and is 6.4 Å thick, with its lowest 50% of atoms held. In rev-vdW-DF2's tests of this slab with Cl, CO and an adatom, a finer k-mesh than the energies' moved an energy of adsorption by up to 0.01 eV (0.5%), a wider cell (where the site was the same) by 0.01 eV (0.6%), and more held layers by 0.07 eV (3.3%), where the percentages are of those energies' mean size.", "method": "Plane-wave PAW DFT in our DFT code. rev-vdW-DF2 made the structures and vibrations, from starts that learned potentials proposed, and r²SCAN+rVV10, optB88-vdW and RPBE are single points on those structures. optB88-vdW is close kin to rev-vdW-DF2, so their agreement shows little. RPBE has no dispersion, so it binds large fragments too weakly, to the slab and to each other. A star marks what is adsorbed. Energies are electronic, with no zero-point energy unless they say so. PET-MAD ran with D3 dispersion. The slab is Ru100, with its lowest 50 atoms held, in a cell of 1.59 nm² by 25 Å, with a dipole correction. Its k-mesh is 2×2 shifted for structures and 3×3 shifted for energies, which are extrapolated from a Gaussian smearing of 0.2 eV. Each energy had a search for lower electronic states. rev-vdW-DF2's also tested for a magnet, and the other methods have spin only where it found one. In a bond or a structure the slab's atoms are marked (s) and the layer's (l), and z is from the slab's highest atom under the layer alone. Atoms count as bonded within 1.22 times the sum of their covalent radii plus 0.1 Å, and hollows of different stacking aren't told apart. Wavenumbers are with the slab held still, so by the reduced mass the stretch of a bond to one of its atoms is too low, by up to about half where that atom is much the lighter. The layer is held still too, so the stretch of a heavy atom's bond to one of its light atoms can be several times too low. The layer's copies are spectators, and whatever the equation names is added to them. Every structure has that same count, which stay whole on the slab but are arranged anew, and its energy is taken against the layer alone, as its own search arranged it, which needn't be the lowest way. What is added can squeeze the spectators into the rest of a small cell, which can cost more than on a wide face at this coverage. Only a metal atom that is added, bare or in a complex, may bond to spectators, and not if one of its ligands is their like. Any other bond to one counts as another species, and so as another step. Whether such a layer would form, or last at a process's temperature, isn't tested here. Each reactant and product is at its lowest found, in a cell of its own with the whole layer. But Ru(CH2CHCHCH2)(PhEt)* was sought by landing the free molecule, so a lower form may lie behind a barrier. A path may pass through such a form, and the values still count from the given one.", "the_layer_alone_in_rev-vdW-DF2": {"copies_by_their_bonds": {"C to 1 Ru": 9, "C to 3 Ru": 3}}, "search": "The learned potential PET-MAD began 18 scans and 40 guesses with the bonds half made, tried tops in 64 further arrangements of the spectators, and refined the lowest. A further search put DFT's top on the clean face among the spectators. DFT tried only the lowest few paths, and a lower one may exist. Moves between sites, of the spectators too, are taken to be faster than the step.", "known_errors": ["Against 15 barriers of small molecules on Ru, Rh, Ir and NiAl, derived from measurements (three are those of functionals that match molecular beams, one of them RPBE), the mean absolute error was 0.41 eV (46% of the mean size) in rev-vdW-DF2, 0.50 (55%) in r²SCAN+rVV10, 0.35 (39%) in optB88-vdW and 0.16 (18%) in RPBE. On average rev-vdW-DF2 put the 7 from the gas 0.56 eV (77%) too low, the 5 splittings on the surface 0.29 eV (31%) too low and the 3 recombinations 0.28 eV (22%) too high. In rev-vdW-DF2, 29 differences between them of over 0.2 eV (0.87 on average) were 58% off, and 86% had the right sign. So rev-vdW-DF2 missed our pass mark (0.2 eV and 25%, with differences under 50% off and 85% right in sign). RPBE met it. Trends between faces are barely tested. No measured case had a halogen, a precursor or a large ligand, or was on Mo or a silicide.", "In all 26 whole reactions that were checked against tabulated enthalpies (of metal halides, carbonyls and RuO₄), all four methods put the way from the gaseous precursor to the film too far uphill, by a mean 1.6 to 1.9 eV a molecule (47% to 57% of the mean size). Their spread doesn't show this error, and how it's shared among the steps is unknown.", "That check is of clean faces. Among spectators only two values were checked, water's binding among O on Ru and CO's barrier to burning among O on Rh (with 0.44 of a layer, against the measured 0.5), and the mean absolute error was 0.18 eV (20% of the mean size) in rev-vdW-DF2, 0.33 (37%) in r²SCAN+rVV10, 0.18 (21%) in optB88-vdW and 0.27 (30%) in RPBE. These are too few for a pass.", "A lower arrangement may exist. A fragment that is no step's reactant has seldom had such a start.", "Of 161 random states and tops on covered faces, a search twice as long from another seed found one lower by over 0.1 eV for 29 (18%), by 1.12 eV at most, and only a higher one for 25. It found one for 1 of the 2 that had none.", "In 14 random cases with no spin in the narrower cells, VASP's r²SCAN+rVV10 gave the saddles' heights over their two ends within 0.008 eV of this program's on average (1.0% of their mean size), and 0.04 eV at worst."], "outcome": "The top is a saddle that was converged on DFT's forces, with a negative curvature along its mode. DFT relaxations from its two sides gave the structures before and after it. Those could stop at 0.05 eV/Å, so either may be a shelf and no true minimum.", "top_above_the_reactants_eV": {"covered": {"rev-vdW-DF2": 0.66, "r²SCAN+rVV10": 0.7, "optB88-vdW": 0.74, "RPBE": 0.75, "range": "0.09 eV, 13% of their mean size (0.08 eV without RPBE)"}, "clean": {"rev-vdW-DF2": 0.6, "r²SCAN+rVV10": 0.56, "optB88-vdW": 0.67, "RPBE": 0.89}}, "top_above_the_free_molecule_eV": {"covered": {"rev-vdW-DF2": -1.51, "r²SCAN+rVV10": -1.98, "optB88-vdW": -1.17, "RPBE": 3.82, "range": "5.80 eV, 274% of their mean size (0.81 eV without RPBE)", "signs": "differ, but only by RPBE's"}, "clean": {"rev-vdW-DF2": -2.93, "r²SCAN+rVV10": -3.45, "optB88-vdW": -2.74, "RPBE": 0.15}}, "rise_of_the_top_from_the_clean_face_eV": {"rev-vdW-DF2": 1.41, "r²SCAN+rVV10": 1.47, "optB88-vdW": 1.57, "RPBE": 3.66, "range": "2.25 eV, 111% of their mean size (0.16 eV without RPBE)", "signs": "agree"}, "entrance": "PET-MAD pressed the molecule through the layer onto the slab and lifted it off in several ways, and DFT relaxed only the highest point of the lowest one or two, with the height of its centre held and springs that keep its bonds from stretching far, which can raise it. A point whose layer then moved by over 0.8 Å is passed over, so the easiest way in may be lower. It lay 2.5 Å from the slab, and at -0.71 eV against the free molecule in rev-vdW-DF2. So no clear barrier over the gas was seen, but the potential may hide one further in. In rev-vdW-DF2 it takes 1.1 eV/Å to hold it there, so it's on a steep slope, and the top lies elsewhere. The layer moved by up to 0.8 Å in that relaxation, so a point further in may lie higher.", "rates": {"about": "By transition-state theory, at kT/h over the highest in free energy of the top and the two sides, with no tunnelling, diffusion or count of equivalent paths. Where two fragments meet, a constant is per site, and is to be multiplied by both coverages. The adsorbate's atoms vibrate harmonically on a rigid slab, with imaginary modes and those under 50 cm⁻¹ raised to that, which understates the entropy of what is loosely bound. They leave out the layer's own vibrations and the entropy of its arrangements. The products apart have no energy here, so no rise to them is counted.", "°C": [200, 300, 400], "forward": {"rev-vdW-DF2_zero_point_change_to_the_top_eV": -0.11, "rev-vdW-DF2_prefactor_over_the_top_at_300_°C_per_s": "1.5e+13", "log10_rate_constant_per_s": {"rev-vdW-DF2": [7.2, 8.3, 9.1], "r²SCAN+rVV10": [6.8, 8.0, 8.8], "optB88-vdW": [6.4, 7.6, 8.5], "RPBE": [6.2, 7.5, 8.4], "range": [1.0, 0.8, 0.7], "range_without_RPBE": [0.8, 0.7, 0.6]}}, "from_the_gas": {"about": "Of an ideal gas that is trapped at every collision, and then either leaves or takes this step, on 15 sites a nm². It assumes a free way to where the path begins, which may be a ready hole in the layer, so the real chance may be orders of magnitude lower.", "collisions_per_site_and_s_at_10_Pa": [5000.0, 4500.0, 4200.0], "log10_chance_per_collision_if_the_way_in_is_free": {"rev-vdW-DF2": [0.0, 0.0, 0.0], "r²SCAN+rVV10": [0.0, 0.0, 0.0], "optB88-vdW": [0.0, 0.0, 0.0], "RPBE": [-47.2, -40.1, -35.1], "range": [47.2, 40.1, 35.1], "range_without_RPBE": [0.0, 0.0, 0.0]}}}, "in_rev-vdW-DF2": {"apart": {"Ru(CH2CHCHCH2)(PhEt)*": "Ru to 3 Ru; C to 1 Ru (×4); C to 2 Ru", "H*": "H to 3 Ru"}, "along_the_path": {"before": {"eV_against_the_top_on_the_structures_mesh": -0.19, "parting_C16–H18_Å": 1.16, "bonded": "Ru to 3 Ru; H to 1 Ru; C to 1 Ru (×4)"}, "top": {"eV_against_the_top_on_the_structures_mesh": 0.0, "parting_C16–H18_Å": 1.5, "bonded": "Ru to 3 Ru; C to 1 Ru (×5); H to 1 Ru; C to 2 Ru"}, "after": {"eV_against_the_top_on_the_structures_mesh": -0.41, "parting_C16–H18_Å": 2.28, "bonded": "Ru to 3 Ru; C to 1 Ru (×5); H to 3 Ru"}}, "at_the_top": {"bonds_to_the_slab_Å": {"Ru1–Ru(s)": [2.46, 2.77, 3.09], "C16–Ru(s)": [2.33], "H18–Ru(s)": [1.71], "C19–Ru(s)": [2.54], "C20–Ru(s)": [2.14], "C22–Ru(s)": [2.48, 2.53], "C24–Ru(s)": [2.2], "C28–Ru(s)": [2.23]}, "own_bonds_Å": {"Ru1–C2": 2.14, "Ru1–C5": 2.18, "C2–C5": 1.43, "Ru1–C7": 2.25, "C5–C7": 1.42, "Ru1–C9": 2.24, "C7–C9": 1.41, "C12–C16": 1.52, "C16–C19": 1.48, "C19–C20": 1.45, "C20–C22": 1.44, "C22–C24": 1.44, "Ru1–C26": 2.15, "C24–C26": 1.47, "C19–C28": 1.47, "C26–C28": 1.47}, "bader_charge_e": 0.22, "bader_charges_e": {"Ru1": 0.49, "C2": -0.14, "C5": -0.08, "C7": -0.07, "C9": -0.13, "C12": 0.03, "C16": -0.09, "C19": -0.08, "C20": -0.13, "C22": -0.13, "C24": -0.11, "C26": -0.08, "C28": -0.15}, "work_function_eV": {"the_layer_alone": 6.45, "with_it": 5.5}, "wavenumbers_cm-1": "841i 57 93 107 127 134 145 158 176 184 226 247 267 275 283 289 304 329 367 375 398 426 467 473 500 539 563 578 616 624 716 728 750 827 830 860 878 887 910 926 939 950 960 966 966 974 1008 1017 1048 1052 1065 1101 1116 1146 1169 1187 1231 1246 1282 1308 1340 1366 1371 1373 1375 1407 1432 1436 1440 1454 1478 1720 2940 2943 3021 3025 3035 3055 3068 3078 3090 3092 3093 3117 3137 3159 3187", "to_the_nearest_spectators_Å": ["H10–O(l) 2.09", "H21–O(l) 2.10", "H29–C(l) 2.31"], "structure_Å": "Ru1 0.00 0.00 2.12; C2 -1.17 1.43 3.20; H3 -1.00 2.49 3.02; H4 -2.22 1.11 3.14; C5 -0.29 0.80 4.13; H6 0.51 1.36 4.60; C7 -0.33 -0.62 4.26; H8 0.45 -1.12 4.83; C9 -1.20 -1.36 3.44; H10 -2.20 -1.00 3.23; H11 -1.08 -2.44 3.42; C12 4.43 -4.30 3.27; H13 5.46 -4.21 2.89; H14 4.36 -3.71 4.20; H15 4.26 -5.36 3.52; C16 3.36 -3.81 2.31; H17 2.38 -4.16 2.64; H18 3.56 -4.94 1.34; C19 3.33 -2.37 1.99; C20 4.55 -1.58 2.01; H21 5.44 -2.01 2.47; C22 4.45 -0.15 1.97; H23 5.35 0.41 2.25; C24 3.19 0.54 2.14; H25 3.28 1.51 2.61; C26 2.07 -0.27 2.64; H27 1.99 -0.15 3.73; C28 2.06 -1.67 2.19; H29 1.33 -2.29 2.69; Ru(s) 0.64 0.82 -0.11; Ru(s) -0.75 -1.52 -0.08; Ru(s) -2.02 0.79 -0.08; Ru(s) 3.37 -3.92 -0.02; Ru(s) 4.72 -1.54 -0.12; Ru(s) 3.34 0.78 -0.04; Ru(s) 1.93 -1.57 -0.04; O(l) -4.11 -0.30 2.74; O(l) 7.34 -2.91 2.53; C(l) 0.23 -4.09 1.74"}}, "notes": ["In RPBE the reactant lies above the free molecule at this structure, so barriers and rates from that state mean little there."], "doubts": ["Some of these results are doubtful; see the notes after them."], "notes_on_the_results": {"doubts": ["Ru(CH2CHCHCH2)(PhEt)* has a ring that lies on the surface, and holds its Ru by only one carbon, so it's well on the way to splitting.", "In rev-vdW-DF2 1 of 6 starts of Ru(CH2CHCHCH2)(PhEt)* didn't stay as they were. The lowest of those became Ru(CH2CHCHCH2)* + PhEt*, 0.72 eV below the given state, which may be short-lived.", "Ru(CH2CHCHCH2)(PhEt)* on the clean face is 0.16 eV higher in rev-vdW-DF2 in the lowest pose found with no bond past the usual limit."]}, "run_times": ["a search for a fragment's layers with the learned potential PET-MAD (162 atoms): 6,387 s on 16 vCPUs (Intel Xeon).", "anneals by molecular dynamics, and relaxations with a learned potential, and not DFT (124 atoms): 108 s on one shared H100.", "relaxations with a learned potential, and not DFT (124 atoms): 2 s on one shared H100.", "rev-vdW-DF2 relaxation of a slab in our DFT code, 4 runs (124 atoms): 232 to 694 s each on 16 vCPUs (AMD EPYC).", "rev-vdW-DF2 single point on a slab in our DFT code, with a search for lower electronic states, 3 runs (124 to 153 atoms): 62 to 3,045 s each on 16 vCPUs (AMD EPYC, Intel Xeon).", "a search for a fragment's poses with the learned potential PET-MAD (129 atoms): 1,349 s on 16 vCPUs (AMD EPYC).", "a search for a step's saddles with the learned potential PET-MAD, 3 runs (129 to 153 atoms): 902 to 3,702 s each on 16 vCPUs (AMD EPYC, Intel Xeon).", "a search for a fragment's poses among spectators with the learned potential PET-MAD (153 atoms): 3,150 s on 16 vCPUs (Intel Xeon).", "rev-vdW-DF2 search for a saddle and its ends in our DFT code, with the learned potential PET-MAD choosing the steps, 3 runs (153 atoms): 1,357 to 2,565 s each on 16 vCPUs (AMD EPYC, Intel Xeon).", "r²SCAN+rVV10 single point on a slab in our DFT code, with a search for lower electronic states, 2 runs (124 to 153 atoms): 342 to 1,115 s each on 16 vCPUs (AMD EPYC, Intel Xeon).", "optB88-vdW single point on a slab in our DFT code, with a search for lower electronic states, 2 runs (124 to 153 atoms): 107 to 223 s each on 16 vCPUs (AMD EPYC, Intel Xeon).", "RPBE single point on a slab in our DFT code, with a search for lower electronic states, 2 runs (124 to 153 atoms): 125 to 328 s each on 16 vCPUs (AMD EPYC, Intel Xeon).", "rev-vdW-DF2 force constants of an adsorbate by finite differences in our DFT code, 5 runs (153 atoms): 1,600 to 3,917 s each on 16 vCPUs (AMD EPYC, Intel Xeon)."]}